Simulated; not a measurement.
{"formula": "AlS", "space_group": "Pnnm", "property": "orbital make-up of the electronic states", "method": {"name": "r²SCAN, with Löwdin's projections of the states", "program": "our DFT code", "known_error": "In our tests on 61 crystals, our DFT code and VASP agreed within 0.05 eV on a centre and 1 point on a share nine times in ten, but another choice of orbitals often changes a share by 10 to 60% of itself, and typically moves a centre by 0.1 eV, or by 0.3 for an early metal's d and 0.7 for a metal's p."}, "notes": ["Our DFT code projects the states on free atoms' orbitals, made orthogonal by Löwdin's method, and our own script averages over energy, so counts and shares are approximate.", "A shell's centre is the mean energy of the middle 80% of its filled states, over all its element's atoms, and its marks are the means around their 10% and 90% points. Its count includes its share of the bonds, so a formally empty shell has one too.", "Energies are from the valence-band top, and states are counted down to −17 eV. A shell may have gaps between its marks, so its centre is a mean and needn't be a level. Weight in a distant band can pull a mark far out, and the centre too.", "The shares of the highest filled and the lowest empty state are means over any states that are degenerate with them. Those within 0.3 eV can differ, since a flatter band nearby can outweigh that state.", "The rest of the states lies in shells that aren't named, such as most elements' outer s, or in no orbital, as between the atoms.", "The remaining notes are on the crystal's structure and ground state.", "The gap in r²SCAN is typically 20 to 30% too narrow, by our tests."], "caution": "The crystal's structure or ground state is in some doubt; see the notes after the results.", "structure": {"cell": {"a": 5.538, "b": 9.232, "c": 3.627}, "sites": [["Al", "4g", 0.0867, 0.1302, 0], ["S", "4g", 0.1685, 0.6708, 0]], "relaxed_in": "r²SCAN", "starting_structure": "a calculated one from the Alexandria database"}, "values": {"filled_shells": {"Al 3p": {"electrons_per_atom": 1.7, "centre_eV": null, "lower_mark_eV": null, "upper_mark_eV": -0.8}, "S 3p": {"electrons_per_atom": 4.7, "centre_eV": -3.48, "lower_mark_eV": -6.1, "upper_mark_eV": -1.4}}, "shares_within_0.3_eV_of_the_valence_band_top_percent": {"S 3p": 50, "Al 3p": 35, "the rest": 15}, "shares_within_0.3_eV_of_the_conduction_band_bottom_percent": {"Al 3p": 58, "S 3p": 8, "the rest": 34}, "shares_of_the_highest_filled_state_percent": {"S 3p": 51, "Al 3p": 34, "the rest": 15}, "shares_of_the_lowest_empty_state_percent": {"Al 3p": 64, "S 3p": 6, "the rest": 30}}, "ground_state": {"method": "r²SCAN", "program": "our DFT code", "energy_above_hull_meV_per_atom": 63, "magnetic_order": "none"}, "notes_on_the_results": {"notes": ["Part of Al 3p lies far down, among the s bands, which pull its lower mark down to −13.5 eV, and can pull its centre too, which comes out at −4.85 eV, so neither is given as a value.", "The remaining notes are on the crystal's structure and ground state.", "Another structure of this formula, one built by analogy with a form of GaS, in space group P6_3/mmc, lies 45 meV per atom below the crystal."]}, "run_times": {"this_property": ["Our DFT code, r²SCAN single point with density of states (8 atoms, 105 k-points, 900-point k-mesh for the density of states): 10 s on 16 vCPUs (Intel Xeon)."]}}